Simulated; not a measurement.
{"formula": "CrFe5Al4", "space_group": "P4/mmm", "property": "relaxed structure and formation energy", "method": {"name": "r²SCAN", "program": "dft", "known_error": "On magnetic metals in our tests, it missed measured formation enthalpies by 0.08 eV per atom and volumes by 2% on average. Its competing phases and elements may have used any of our builds. Put on one zero, their energies agreed within 0.13 meV per atom in nine of ten, but about one magnetic run in fifty ended in another state."}, "notes": ["A learned potential took the relaxation's first steps, and DFT finished it. No distortion of lower symmetry was looked for, except any that an order of spins or orbitals brings, so the crystal may be unstable against one.", "The hull is built from a list of measured and predicted phases of these elements, in the same method. Most of those were relaxed by a learned potential and then loosely by DFT, which in a few left the potential's cell as it was.", "In our tests the cohesive energies of 22 transition metals missed by 0.4 eV per atom on average, and a compound carries its elements' errors in proportion.", "The states at the Fermi level are averaged over about 0.1 eV.", "A label such as Fe1 counts that element's sites, in the structure's order.", "The formation energy is relative to antiferromagnetic bcc Cr, ferromagnetic bcc Fe and fcc Al.", "Our list of phases has no other structure of this formula, so none was compared.", "r²SCAN puts the magnetic metals Cr, Fe and Co too low in energy beside many of their compounds, so one that has been made can seem unstable, most of all where that element is among its competing phases. In our tests, the formation energies of CoSb, Co₂P, Zr₂Co, HfCo₂, FeGe, FeSi and Cr₃Si lay about 0.1 to 0.2 eV per atom above measured ones, but those of Pt's alloys with Cr or Fe (CrPt₃, FePt, FePt₃ and Fe₃Pt) lay about as far below.", "r²SCAN can give a metal moments that are too large, or that the real one lacks, and can choose the wrong order."], "values": {"formation_energy_eV_per_atom": -0.087, "energy_above_hull_meV_per_atom": 144, "cohesive_energy_eV_per_atom": 4.2, "band_gap_eV": 0.0, "states_at_fermi_level_per_eV_per_atom": 0.48, "unenhanced_sommerfeld_coefficient_mJ_per_K2_per_mol_of_atoms": 1.14, "density_g_per_cm3": 5.95, "volume_Å3_per_atom": 12.26, "magnetic_order": "antiferromagnetic", "kind_of_order_is_decided_in_this_method": true, "net_moment_μB_per_formula_unit": 0.0, "dimensions_of_bonding": 3, "is_polar": false, "nearest_neighbours_Å": {"Cr–Fe": 2.45, "Fe–Al": 2.48}, "neighbours": {"Cr": "8 Fe at 2.45 Å, 2 Al at 2.85 Å and 4 Cr at 2.91 Å", "Fe1": "8 Al at 2.58 Å and 6 Fe (4 at 2.91 and 2 at 2.99 Å)", "Fe2": "4 Cr at 2.45 Å, 4 Al at 2.56 Å and 6 Fe (1 at 2.67 and 5 at 2.91 Å)", "Fe3": "8 Al (4 at 2.48 and 4 at 2.51 Å) and 6 Fe (5 at 2.91 and 1 at 2.99 Å)", "Al1": "8 Fe (4 at 2.48 and 4 at 2.56 Å), 5 Al (1 at 2.82 and 4 at 2.91 Å) and 1 Cr at 2.85 Å", "Al2": "8 Fe (4 at 2.51 and 4 at 2.58 Å) and 5 Al (1 at 2.82 and 4 at 2.91 Å)"}, "lowest_mixture_of_other_formulas": [{"formula": "Fe2Al", "space_group": "P-3m1", "share_of_atoms": 0.66, "formation_energy_eV_per_atom": -0.227, "structure_is_from": "Alexandria"}, {"formula": "CrAl", "space_group": "Pm-3m", "share_of_atoms": 0.2, "formation_energy_eV_per_atom": -0.232, "structure_is_by_analogy": true}, {"formula": "Fe3Al4", "space_group": "C2/m", "share_of_atoms": 0.14, "formation_energy_eV_per_atom": -0.251, "structure_is_by_analogy": true}], "energy_above_that_mixture_meV_per_atom": 144}, "structure": {"cell": {"a": 2.911, "c": 14.464}, "sites": [["Cr", "1a", 0, 0, 0], ["Fe", "1d", 0.5, 0.5, 0.5], ["Fe", "2h", 0.5, 0.5, 0.0923], ["Fe", "2h", 0.5, 0.5, 0.2932], ["Al", "2g", 0, 0, 0.1973], ["Al", "2g", 0, 0, 0.3924]], "relaxed_in": "r²SCAN", "before_relaxation": {"source": "a calculated one from the Alexandria database", "space_group": "P4/mmm", "cell": {"a": 2.84, "c": 14.411}, "sites": [["Cr", "1a", 0, 0, 0], ["Fe", "1d", 0.5, 0.5, 0.5], ["Fe", "2h", 0.5, 0.5, 0.0939], ["Fe", "2h", 0.5, 0.5, 0.2989], ["Al", "2g", 0, 0, 0.2001], ["Al", "2g", 0, 0, 0.3985]]}}, "notes_on_the_results": {"notes": ["The relaxed crystal is itself among the listed phases, one from Alexandria."]}, "run_times": {"relaxation_and_ground_state": ["The learned potential PET-OMat, first guess at the structure, which DFT may not use (10 atoms): 12 s on 4 vCPUs (AMD EPYC).", "r²SCAN single point, 9 runs (10 atoms, spin-polarised): from 18 s (288 k-points, light settings) to 3.7 min (72 k-points) on 4 vCPUs, summing to 9.3 min.", "r²SCAN relaxation, 5 runs (spin-polarised): from 18 s (10 atoms, 507 k-points, 8 steps) to 71 s (20 atoms, 160 k-points, 14 steps) on 16 vCPUs (AMD EPYC), summing to 3.3 min.", "r²SCAN single point, 29 runs (light settings): from 8 s (10 atoms, 288 k-points) to 70 s (10 atoms, 288 k-points, spin-polarised) on 4 vCPUs, summing to 12 min.", "r²SCAN single point, 21 runs (spin-polarised): from 10 s (20 atoms, 144 k-points, light settings) to 32 s (20 atoms, 360 k-points) on 16 vCPUs, summing to 6.4 min.", "r²SCAN single point with band energies (20 atoms, 392 k-points, bands at 111 k-points, spin-polarised): 29 s on 16 vCPUs (AMD EPYC).", "Together these used 4.2 vCPU-hours."]}}